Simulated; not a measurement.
{"material": "amorphous Hf₇₃Al₂₇ oxide", "family": "amorphous high-κ oxides", "design": {"base": "Hf", "second": "Al", "second_percent": 27, "third": null, "third_percent": 0, "fourth": null, "fourth_percent": 0, "nitrogen": 0}, "nominal_atomic_percent": {"Al": 9.42, "Hf": 25.48, "O": 65.1}, "method": "One cell of this glass, which learned potentials quenched from the melt and DFT then relaxed. One cell's values scatter about the glass's. Springs kept the hot anions from pairing. So fast a quench leaves more disorder than a real glass has, and the composition may really crystallise or unmix. VASP then calculated the cells in r²SCAN+rVV10 at one k-point, without spin. A cell counts as relaxed if no force is over 0.15 eV/Å. A learned potential proposes how the ions follow a strain or a field, and directions in which it slides are pinned. That can leave one cell's modulus a fifth too high. The moduli are Voigt's averages, an upper bound. Neighbours are counted within 1.32 times the cation's usual distance to its three nearest anions, and their means are over the cations. The mean bond length averages each kind of bond's median. The formation energy is from the elements' crystals and molecules, whose runs had their own cutoff and k-meshes, with no correction. The electrons' responses are plain r²SCAN's. The spectrum is of independent electrons on a finer mesh, with the empty bands raised by HSE06's shift. Tauc's line is fitted where α is 30,000 to 200,000 per cm, and no gap is given where it ends well below the cells' lowest transitions. The index is at 633 nm, from ε∞ in a finite field, with that spectrum's dispersion.", "check_against_measurements": {"summary": "Against measurements on dense films and bulk glasses of oxides and oxynitrides, this method's mean error, and its root-mean-square error in a change, were: density 1% low and 5% (45 cases); Young's modulus 18% low and 21% (29 cases); index 1% high and 3% (34 cases); dielectric constant κ 3% low and 37% (76 cases); Tauc gap 13% low and 23% (31 cases, and 1 with no value). Over amorphous materials of all sorts, they were 1% high and 2% for 50 bond lengths, and 1% high and 13% for 53 coordination numbers. No formation energy or thermal conductivity was compared.", "properties": {"density": {"bar": "met", "least_change_taken_as_resolved": "12%"}, "Young's modulus": {"bar": "missed, with an error in a change of 21% (23% among films), against a bar of 11% and 64% for predicting no change", "least_change_taken_as_resolved": "26%"}, "refractive index": {"bar": "missed, with an error in a change of 4.1% among films, against a bar of 3.5% and 19% for predicting no change", "least_change_taken_as_resolved": "7%"}, "dielectric constant κ": {"bar": "missed, with an error in a change of 37% (45% among films), against a bar of 15% and 90% for predicting no change", "least_change_taken_as_resolved": "57%"}, "Tauc gap": {"bar": "missed, with an error in a change of 23%, against a bar of 9% and 39% for predicting no change", "least_change_taken_as_resolved": "26%"}, "mean bond length": {"bar": "missed, with an error in a change of 2.7% among films, against a bar of 2% and 22% for predicting no change", "least_change_taken_as_resolved": "4%"}, "mean coordination number": {"bar": "missed, with an error in a change of 13% (15% among films), against a bar of 10% and 69% for predicting no change", "least_change_taken_as_resolved": "17%"}}}, "atoms_in_the_cell": {"Al": 10, "Hf": 26, "O": 67}, "density_g_per_cm3": 8.404, "youngs_modulus_gpa": 184.707, "mean_coordination": 6.139, "mean_bond_length_angstrom": 2.05, "formation_energy_ev_per_atom": -3.608, "bulk_modulus_gpa": 152.246, "shear_modulus_gpa": 71.162, "failures": [], "structure_from_the_learned_potential": {"cubic_cell_side_angstrom": 10.594, "positions_angstrom": {"Al": [[9.111, 6.221, 2.901], [1.375, 3.608, 7.278], [4.809, 7.473, 4.842], [4.734, 8.255, 10.244], [7.888, 3.447, 2.414], [2.179, 3.959, 10.565], [1.757, 7.322, 3.989], [8.578, 7.162, 5.924], [6.88, 10.044, 9.563], [1.476, 1.224, 8.536]], "Hf": [[6.729, 9.408, 6.048], [9.705, 9.37, 3.574], [6.362, 8.063, 1.993], [3.464, 6.33, 1.501], [9.822, 2.884, 10.098], [5.977, 5.22, 3.751], [9.807, 6.091, 8.45], [0.977, 4.154, 2.822], [8.864, 1.02, 6.947], [6.942, 3.542, 7.836], [5.49, 4.555, 10.504], [3.647, 9.624, 3.067], [6.236, 6.606, 7.555], [0.821, 7.383, 0.587], [2.858, 6.527, 8.478], [3.661, 9.832, 7.291], [0.662, 9.111, 6.573], [5.943, 1.547, 4.789], [10.222, 9.712, 9.589], [3.892, 2.55, 2.436], [1.177, 0.759, 1.488], [7.892, 0.63, 1.524], [1.277, 1.367, 4.956], [4.073, 3.999, 6.034], [4.477, 1.241, 10.005], [9.312, 4.275, 5.435]], "O": [[8.397, 8.678, 4.94], [2.04, 2.317, 3.165], [6.849, 5.213, 9.217], [8.217, 2.871, 6.312], [4.281, 5.675, 5.035], [4.524, 8.915, 1.42], [10.235, 0.142, 5.237], [7.402, 6.445, 2.595], [2.44, 8.068, 7.215], [3.263, 1.186, 8.379], [8.166, 5.487, 7.05], [7.868, 9.405, 2.397], [3.207, 0.741, 1.113], [5.719, 2.804, 9.301], [5.056, 8.213, 6.54], [9.538, 4.566, 2.41], [7.104, 1.806, 2.968], [3.208, 8.222, 4.522], [1.428, 5.434, 1.067], [0.536, 8.368, 4.642], [6.218, 0.63, 0.261], [2.234, 10.499, 5.985], [6.561, 8.546, 10.487], [5.37, 4.844, 7.299], [5.294, 6.529, 0.627], [1.438, 9.991, 8.415], [0.008, 3.08, 4.458], [5.628, 8.958, 3.946], [0.434, 1.823, 7.143], [4.771, 7.174, 8.785], [6.258, 4.108, 1.756], [10.553, 4.612, 7.057], [4.939, 3.33, 4.107], [5.034, 0.085, 6.027], [1.724, 10.451, 3.272], [2.867, 7.619, 10.409], [7.627, 8.008, 7.294], [2.693, 4.877, 7.328], [4.477, 0.855, 3.491], [4.703, 9.824, 9.193], [2.393, 2.824, 5.934], [9.684, 9.911, 7.649], [9.864, 0.484, 2.343], [0.385, 1.059, 10.012], [9.527, 4.751, 9.881], [7.147, 10.559, 7.848], [3.864, 2.964, 0.413], [2.188, 7.711, 2.298], [5.617, 2.625, 6.464], [3.297, 4.495, 2.377], [8.559, 2.281, 8.66], [1.455, 3.175, 9.064], [10.052, 7.571, 2.26], [9.825, 7.753, 9.86], [4.879, 6.796, 3.0], [7.628, 4.107, 4.091], [1.364, 5.638, 4.01], [8.519, 10.436, 10.269], [3.492, 5.121, 10.098], [6.547, 6.61, 5.282], [0.979, 2.919, 0.982], [8.565, 2.544, 0.998], [10.145, 7.414, 6.908], [9.277, 6.142, 4.653], [0.835, 9.462, 0.663], [7.59, 0.545, 5.374], [1.059, 6.248, 9.227]]}}, "structure_relaxed_by_dft": {"cubic_cell_side_angstrom": 10.573, "positions_angstrom": {"Al": [[9.094, 6.206, 2.894], [1.364, 3.594, 7.262], [4.796, 7.454, 4.831], [4.721, 8.246, 10.228], [7.874, 3.438, 2.407], [2.181, 3.948, 10.545], [1.749, 7.303, 3.99], [8.556, 7.137, 5.91], [6.858, 10.035, 9.54], [1.472, 1.216, 8.519]], "Hf": [[6.718, 9.374, 6.018], [9.686, 9.361, 3.561], [6.36, 8.049, 1.984], [3.452, 6.322, 1.499], [9.814, 2.885, 10.071], [5.967, 5.209, 3.745], [9.759, 6.078, 8.441], [0.985, 4.132, 2.819], [8.851, 1.015, 6.921], [6.923, 3.526, 7.819], [5.483, 4.562, 10.476], [3.635, 9.598, 3.067], [6.213, 6.593, 7.538], [0.808, 7.369, 0.582], [2.847, 6.512, 8.468], [3.65, 9.809, 7.268], [0.658, 9.082, 6.551], [5.936, 1.545, 4.785], [10.197, 9.691, 9.564], [3.906, 2.546, 2.43], [1.18, 0.755, 1.473], [7.881, 0.639, 1.513], [1.277, 1.357, 4.929], [4.053, 3.99, 6.033], [4.466, 1.244, 9.982], [9.296, 4.26, 5.419]], "O": [[8.391, 8.651, 4.933], [2.05, 2.307, 3.156], [6.861, 5.208, 9.192], [8.185, 2.858, 6.283], [4.285, 5.666, 5.037], [4.51, 8.886, 1.417], [10.215, 0.139, 5.223], [7.39, 6.43, 2.588], [2.431, 8.05, 7.196], [3.253, 1.185, 8.36], [8.143, 5.475, 7.014], [7.862, 9.397, 2.396], [3.214, 0.744, 1.107], [5.718, 2.799, 9.297], [5.039, 8.19, 6.527], [9.524, 4.55, 2.416], [7.081, 1.807, 2.959], [3.197, 8.2, 4.527], [1.435, 5.421, 1.061], [0.53, 8.347, 4.628], [6.198, 0.631, 0.271], [2.238, 10.48, 5.97], [6.556, 8.54, 10.476], [5.328, 4.833, 7.325], [5.288, 6.518, 0.623], [1.437, 9.963, 8.397], [0.003, 3.053, 4.447], [5.618, 8.938, 3.937], [0.431, 1.814, 7.13], [4.755, 7.175, 8.774], [6.238, 4.098, 1.757], [10.517, 4.593, 7.056], [4.921, 3.324, 4.106], [5.03, 0.086, 6.015], [1.717, 10.422, 3.264], [2.862, 7.603, 10.392], [7.614, 7.99, 7.29], [2.673, 4.862, 7.319], [4.465, 0.852, 3.489], [4.711, 9.811, 9.172], [2.376, 2.821, 5.912], [9.668, 9.886, 7.627], [9.858, 0.494, 2.326], [0.387, 1.055, 9.995], [9.528, 4.76, 9.903], [7.142, 10.543, 7.827], [3.858, 2.969, 0.407], [2.18, 7.698, 2.302], [5.598, 2.625, 6.459], [3.293, 4.483, 2.371], [8.544, 2.292, 8.635], [1.446, 3.167, 9.05], [10.032, 7.557, 2.257], [9.784, 7.743, 9.842], [4.872, 6.785, 2.993], [7.61, 4.091, 4.083], [1.363, 5.619, 4.01], [8.502, 10.437, 10.242], [3.485, 5.117, 10.069], [6.544, 6.61, 5.273], [0.983, 2.914, 0.984], [8.554, 2.545, 0.993], [10.123, 7.39, 6.898], [9.261, 6.126, 4.641], [0.844, 9.436, 0.652], [7.582, 0.529, 5.345], [1.043, 6.258, 9.207]]}}, "run_times": ["melt and quench on the learned potential PET-MAD-S 1.6, 6 runs (98 to 103 atoms): 4,710 to 4,910 s each on 4 vCPUs (AMD EPYC).", "r²SCAN+rVV10 relaxation in VASP, 6 runs (98 to 103 atoms): 224 to 498 s each on 16 vCPUs (AMD EPYC, Intel Xeon).", "r²SCAN response to a field in VASP, 4 runs (98 to 103 atoms): 670 to 1,364 s each on 16 vCPUs (AMD EPYC, Intel Xeon).", "r²SCAN+rVV10 force constants in VASP, 4 runs (98 to 103 atoms): 366 to 830 s each on 16 vCPUs (AMD EPYC).", "r²SCAN+rVV10 elastic constants in VASP, 6 runs (98 to 103 atoms): 756 to 1,774 s each on 16 vCPUs (AMD EPYC, Intel Xeon).", "HSE06 levels in VASP, 4 runs (98 to 103 atoms): 146 to 325 s each on 16 vCPUs (AMD EPYC, Intel Xeon).", "r²SCAN optical spectrum in VASP, 4 runs (98 to 103 atoms): 541 to 836 s each on 16 vCPUs (AMD EPYC, Intel Xeon)."]}